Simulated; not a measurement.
{"material": "amorphous H₃₀B₂₉N₂₁Si₂₀ at 1.978 g/cm³", "nominal_atomic_percent": {"B": 29.0, "H": 30.0, "N": 21.0, "Si": 20.0}, "how_its_cells_were_made": "Learned potentials (NEPs) cooled 6 melts of about 127 atoms (starting temperature 3000 to 3500 K) at 6.6 to 120 K/ps, at the stated density. Of several coolings of each, the amorphous one of lowest energy was annealed by the learned potential PET-MAD. The amorphous ones were 3 from NEP89 and 1 from the NEP fitted to PBEsol. VASP, in r²SCAN+rVV10 without spin, then relaxed each glass's atoms at 0 K. Springs hindered gas molecules from forming while it was hot. The density is an input. So fast a quench leaves far more dangling bonds than a real film has, and the composition may really crystallise or unmix.", "cell": "Number 1 of 3. One cell's values scatter about the glass's.", "atoms_in_the_cell": {"B": 37, "H": 38, "N": 27, "Si": 25}, "structure": {"method": "A learned potential's quench, last relaxed in r²SCAN+rVV10 by our DFT code.", "cubic_cell_side_angstrom": 10.843, "positions_angstrom": {"B": [[9.27, 3.35, 9.33], [10.66, 8.68, 7.54], [5.96, 7.46, 1.62], [6.03, 0.95, 0.6], [2.05, 3.98, 1.52], [7.53, 3.81, 0.31], [5.61, 0.96, 2.4], [8.96, 1.28, 0.46], [2.48, 1.02, 8.46], [9.4, 4.14, 0.11], [3.71, 6.77, 1.1], [7.09, 4.99, 5.09], [7.16, 9.32, 8.09], [8.74, 1.69, 9.64], [9.79, 8.57, 0.5], [1.65, 3.39, 8.07], [10.0, 0.29, 7.17], [10.01, 2.51, 10.69], [1.88, 1.06, 4.17], [1.99, 3.17, 5.45], [8.23, 4.61, 9.84], [5.76, 2.39, 1.47], [8.75, 2.85, 1.14], [0.45, 7.93, 9.6], [8.66, 0.7, 8.3], [7.23, 3.55, 2.02], [7.92, 10.66, 7.2], [2.13, 6.53, 2.96], [2.52, 5.21, 6.52], [6.36, 2.39, 3.07], [1.36, 0.43, 1.85], [2.55, 10.75, 10.6], [9.04, 8.72, 9.73], [7.45, 3.02, 9.55], [1.32, 9.57, 3.68], [7.43, 1.95, 0.09], [6.09, 2.79, 8.56]], "H": [[0.01, 6.67, 2.72], [4.46, 2.03, 7.0], [9.86, 8.66, 4.96], [4.66, 9.97, 2.5], [4.78, 5.8, 2.7], [2.79, 3.94, 10.42], [9.25, 0.28, 0.99], [4.99, 3.18, 5.61], [8.78, 7.48, 3.16], [4.89, 3.12, 1.08], [1.12, 8.46, 4.05], [7.71, 9.33, 4.28], [7.19, 4.64, 2.52], [3.01, 5.8, 7.48], [10.06, 5.01, 0.59], [8.13, 10.79, 2.64], [5.09, 2.28, 9.21], [6.5, 7.59, 2.7], [10.25, 5.86, 7.74], [9.35, 8.8, 1.57], [5.51, 3.68, 8.01], [9.92, 3.54, 8.35], [4.12, 7.33, 4.73], [1.33, 4.33, 8.76], [4.52, 4.38, 3.67], [2.91, 4.68, 1.97], [6.53, 10.78, 1.05], [3.36, 5.25, 5.63], [9.4, 9.65, 10.61], [3.9, 4.75, 8.85], [6.59, 1.56, 5.79], [3.95, 8.78, 8.65], [9.01, 7.75, 10.74], [5.75, 10.75, 8.7], [2.92, 5.99, 3.68], [5.31, 8.44, 1.31], [10.26, 1.36, 6.69], [7.73, 5.23, 4.0]], "N": [[1.14, 3.83, 4.47], [2.15, 3.72, 6.79], [3.35, 0.53, 9.55], [10.12, 8.36, 8.84], [1.58, 2.09, 8.78], [2.59, 7.33, 1.86], [10.84, 10.03, 7.02], [2.42, 8.58, 6.36], [2.63, 1.97, 4.99], [8.11, 5.9, 9.21], [1.37, 1.44, 2.89], [1.22, 6.03, 6.14], [3.71, 6.82, 10.52], [1.33, 9.87, 2.29], [2.1, 3.56, 0.21], [0.76, 6.29, 3.28], [1.59, 0.74, 0.45], [1.62, 10.57, 4.65], [5.64, 6.9, 8.65], [7.65, 8.71, 9.27], [4.9, 10.77, 3.08], [2.57, 0.4, 7.17], [0.31, 8.15, 0.19], [2.71, 9.34, 10.84], [1.63, 7.56, 8.86], [4.91, 6.14, 1.75], [6.83, 6.87, 0.5]], "Si": [[1.31, 7.44, 7.08], [8.57, 8.09, 4.5], [7.4, 6.78, 5.99], [9.16, 4.51, 4.63], [3.06, 8.15, 9.63], [0.89, 3.12, 2.89], [7.17, 1.89, 7.22], [1.13, 2.24, 10.47], [0.49, 5.42, 4.75], [8.14, 3.9, 6.51], [4.89, 10.44, 4.83], [1.67, 8.62, 1.15], [7.15, 10.84, 5.39], [5.8, 7.96, 7.26], [9.37, 2.85, 3.06], [6.07, 5.31, 0.54], [7.93, 1.11, 3.54], [8.78, 5.8, 7.63], [4.69, 5.76, 9.55], [4.04, 8.4, 5.75], [1.64, 10.11, 6.32], [3.68, 1.19, 6.1], [5.03, 0.72, 9.73], [5.65, 3.76, 4.41], [7.02, 7.14, 9.68]]}}, "density": {"method": "It's an input.", "g_per_cm3": 1.98}, "pressure": {"method": "The static pressure at that density, in r²SCAN+rVV10 by our DFT code.", "known_error": "It was within 1.5 GPa of VASP's in 19 films. It depends on the quench, and isn't a prediction of a deposited film's stress.", "gpa": 2.4}, "thermal_conductivity": {"method": "Calculated by the harmonic theory of Allen and Feldman, in r²SCAN+rVV10 without spin, by our plane-wave PAW DFT code. That relaxed the cell's atoms again at its volume, to 0.003 eV/Å, and found its force constants by perturbation theory, at 500 eV and the k-point (¼, ¼, ¼). They were interpolated to 4×4×4 wavevectors, with the long-ranged forces of the Born charges. A mode's diffusivity sums its couplings to the others by the heat flux, and we gave that sum's delta function a Gaussian's standard deviation of 1.8 meV, which is four spacings of the lower half of the modes. The modes have Bose–Einstein statistics, and the structure is frozen at every temperature. Anharmonicity, the long free paths of sound waves, any electrons' heat and a film's interfaces are left out.", "known_error": "It failed its check, and can read far too low. For 17 films of silicon nitride, silicon and carbon at room temperature, it gave a median 0.7 of the measured value, and 0.4 to 1.0 for eight in ten. It told them apart no better than one constant does. Hydrogenated silicon came out at a third of the measured value, and a bulk diamond-like carbon at under a tenth. Three carbon films read 0.8 to 1.5 at room temperature, and 0.4 to 0.9 at 100 K.", "at_300_k_w_per_m_k": 0.703, "along_x_y_and_z_at_300_k_w_per_m_k": [0.608, 0.603, 0.899], "by_temperature_w_per_m_k": {"100 K": 0.328, "150 K": 0.471, "200 K": 0.574, "250 K": 0.648, "300 K": 0.703, "400 K": 0.777, "500 K": 0.823, "600 K": 0.852}}, "dielectric_response": {"method": "Perturbation theory in r²SCAN+rVV10 by our DFT code, on a shifted 2×2×2 mesh, with the ions' part from the harmonic modes at Γ. One soft mode can dominate that part in a cell.", "known_error": "These weren't checked against measurements, and defect levels in a quenched cell's gap can inflate them. In 16 cells the electronic constant was a median 7% above that of a method in VASP, and the static one 11%.", "electronic_dielectric_constant": 5.73, "static_dielectric_constant": 8.52, "mean_born_charges_e": {"B": 0.72, "H": -0.32, "N": -2.37, "Si": 1.98}}, "notes_on_the_results": {"remarks": ["2 of the 6 melts ended with crystallites or stacked layers, and are left out.", "One melt gave no relaxation. The relaxation stalled."]}, "run_times": ["r²SCAN+rVV10 relaxation, perturbation theory with a field and Allen–Feldman sums in our DFT code (127 atoms): 726 s on 16 vCPUs (AMD EPYC)."]}